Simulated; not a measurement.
{"material": "amorphous SiO₂/largely crystalline HfO₂ with an oxide layer of 75% P and 25% Zr", "family": "dipole layers between amorphous silica and largely crystalline hafnia", "design": {"dopant": "Zr", "codopant": "P", "share": 75}, "added_cations_1e14_per_cm2": {"P": 5.44, "Zr": 1.81}, "method": "Learned potentials made this structure. NEP89 quenched the two films, and PET-MAD relaxed them, and then, with every mass set to 25 u, melted the middle of the stack at 5000 K, held it at 3200 K for 4.5 ps, cooled it to 1400 K in 9 ps and then to 100 K, and relaxed it. r²SCAN at 500 eV (PAW, Γ point, dipole correction) then relaxed it for up to 12 steps, towards 0.12 eV/Å. Atoms tagged 0 stayed where the potentials put them, and those tagged 2 moved as one body. The undoped stacks' and crystalline oxides' values were calculated beforehand in the DFT code, with the same PAW files. A threshold shift is the vacuum step of a blank, which is the same stack with a layer of HfO₂, less this stack's. In trials with P alone, no chain of bonds joined the silica to the hafnia in 3 of 16 cells. The shift of such a cell is that of two separate faces with the oxide between them, and not of a bonded gate stack.", "check_against_measurements": "This method missed its check: for six elements, differences between mean shifts were 0.32 V off, where 0.25 was allowed and predicting no change gives 0.44. That supports a large change's direction, and not its size. The other quantities are unchecked. No measured shift was compared for P. No measured shift was compared for Zr.", "limits": "There is no silicon channel, gate metal or fixed charge, and the layer was put at the interface by hand. The potentials have no explicit long-range electrostatics. PET-MAD's energies favour large dipoles more than r²SCAN's do, so it probably exaggerates differences between layers. The slab's free faces can set its gap. The melt's height is fixed by an assumed volume for each oxide, which the added thickness mostly repeats.", "note": "This is one small glass. Its step scatters from glass to glass by 0.6 to 1.2 V, depending on the layer, so only the mean of many is a prediction. A state's shares are as the DFT code divides it among the atoms, and another division would give other shares.", "zero_of_the_shifts": "The blank only adds HfO₂ to HfO₂, which should shift nothing, yet its vacuum step lies 0.26 ± 0.05 V from that of the stack with no layer, for an unknown cause. So the zero of these shifts is unsure by about that much, and those from the blank were mostly more negative than the measured ones.", "threshold_shift_of_all_cells_V": {"mean": -0.471, "standard_error": 0.108, "cells": 128, "mean_from_the_stack_with_no_layer": -0.206}, "r2SCAN": {"vacuum_step_hafnia_less_silica_eV": -0.463, "slab_gap_eV": 4.064, "highest_filled_state_shares": {"O": 0.96, "Si": 0.0, "Hf": 0.04, "P": 0.0, "Zr": 0.0}, "lowest_empty_state_shares": {"O": 0.42, "Si": 0.0, "Hf": 0.58, "P": 0.0, "Zr": 0.0}, "threshold_shift_V": -0.311, "largest_force_left_eV_per_angstrom": 0.101, "dopants": {"P": {"effective_coordination_number": 3.9, "oxygen_bond_angstrom": 1.532, "share_of_its_oxygens_on_Si": 0.09, "share_of_its_oxygens_on_Hf": 0.59}, "Zr": {"effective_coordination_number": 4.66, "oxygen_bond_angstrom": 2.029, "share_of_its_oxygens_on_Si": 0.09, "share_of_its_oxygens_on_Hf": 0.36}}, "Si_O_Si_bridges": 46, "oxygens_on_one_Si": 4, "O_O_bonds": 0}, "structure_from_the_learned_potentials": {"cell_angstrom": [10.5, 10.5, 30.0], "elements": "O O O O O O Si O O O O Si O Si O O O O O O Si Si O O O Si O O Si Si O O Si O O O Si Si O O O Si O Si O Si O O O O O Si Si Si O O Si Si O Si O Si O Si O O O Si O O O Si O O O Hf O O O Hf Hf Hf O O O Hf Hf O O O O O O O O O O O Hf O O Hf O Hf O Hf O O Hf Hf O O Hf O O Hf Hf Hf O O O O O Hf Hf Hf O O O O O O Hf O O O Hf Hf O O Hf Hf O O O O O P O P P O O O Zr O O O P P O O O O O O O P O Zr O", "tags": "100011010110110101000100011010111101001101001011100110001101101100100010121122221211212212122221111112212112212121122112222121111212211211122212111111111111111111111111111", "positions_angstrom": [[0.194, 5.406, 12.488], [0.661, 9.747, 8.144], [6.392, 0.08, 5.88], [7.056, 6.276, 7.769], [9.045, 1.025, 11.712], [6.569, 4.422, 9.601], [3.548, 4.322, 8.391], [0.634, 0.228, 12.998], [1.014, 5.761, 5.521], [0.293, 7.126, 10.553], [3.813, 9.348, 12.425], [2.032, 4.522, 5.82], [3.717, 6.919, 11.564], [6.426, 9.279, 9.914], [0.21, 8.219, 6.026], [8.544, 2.043, 9.408], [8.786, 9.761, 6.869], [3.622, 5.407, 9.556], [6.623, 9.384, 8.294], [3.448, 2.837, 9.038], [7.683, 5.137, 8.7], [3.642, 8.449, 11.041], [4.848, 4.446, 7.422], [6.923, 8.059, 5.944], [3.56, 4.6, 5.168], [10.347, 5.996, 9.473], [4.994, 4.511, 11.687], [0.083, 6.417, 7.933], [1.646, 10.049, 9.426], [8.781, 2.547, 7.894], [7.159, 8.077, 10.756], [2.484, 4.514, 11.787], [0.861, 9.406, 13.913], [2.246, 8.802, 10.304], [0.452, 0.403, 5.766], [0.55, 2.729, 11.912], [10.4, 6.648, 6.323], [6.131, 1.59, 6.447], [9.008, 7.449, 12.488], [6.605, 7.521, 13.379], [1.228, 3.154, 5.371], [0.908, 4.265, 11.555], [7.602, 1.926, 7.006], [0.953, 1.858, 6.332], [0.546, 4.6, 9.981], [5.069, 4.354, 5.815], [8.755, 5.834, 9.68], [4.857, 8.93, 10.122], [7.061, 2.775, 11.508], [2.431, 1.623, 6.942], [10.278, 2.245, 7.386], [0.157, 1.15, 11.758], [7.828, 1.522, 10.773], [3.51, 1.493, 8.134], [5.62, 2.829, 5.495], [5.017, 1.381, 7.6], [7.48, 7.146, 12.083], [6.525, 4.288, 11.222], [8.871, 6.285, 5.836], [3.71, 5.338, 11.171], [0.84, 0.556, 10.404], [7.275, 6.494, 6.178], [7.325, 5.527, 11.875], [0.005, 7.0, 12.163], [2.263, 4.556, 7.432], [8.531, 4.134, 7.762], [6.839, 0.252, 10.511], [10.399, 9.663, 6.699], [6.222, 5.468, 5.423], [3.064, 0.186, 8.943], [0.926, 8.045, 13.005], [7.186, 9.444, 6.758], [0.886, 0.898, 21.014], [4.003, 10.232, 24.819], [8.867, 7.384, 18.548], [9.724, 0.155, 19.75], [9.239, 2.586, 22.818], [7.499, 7.792, 24.774], [7.505, 10.235, 24.822], [5.75, 3.833, 24.402], [2.644, 2.362, 20.585], [7.502, 1.175, 23.297], [4.575, 0.73, 16.74], [5.864, 9.941, 19.144], [4.0, 2.539, 24.769], [10.343, 0.327, 16.686], [4.005, 6.42, 23.296], [9.252, 0.056, 23.008], [2.087, 7.299, 16.632], [3.999, 4.983, 24.827], [8.272, 9.178, 20.28], [2.245, 2.579, 22.817], [0.505, 4.979, 24.832], [9.247, 7.833, 22.816], [5.754, 0.056, 23.005], [3.782, 4.009, 20.56], [6.639, 8.508, 16.544], [7.43, 6.326, 21.095], [2.208, 5.613, 20.287], [0.657, 5.905, 18.678], [3.212, 6.506, 18.724], [5.754, 9.085, 24.394], [5.748, 2.583, 22.814], [0.027, 3.805, 18.45], [7.5, 4.984, 24.831], [7.776, 2.905, 16.163], [4.461, 6.301, 16.638], [0.495, 2.537, 24.772], [9.249, 3.834, 24.406], [7.398, 8.984, 18.366], [5.754, 5.304, 23.012], [1.266, 3.805, 20.063], [7.502, 6.423, 23.302], [2.935, 9.061, 19.647], [4.014, 6.356, 21.198], [2.256, 9.082, 24.394], [0.506, 6.417, 23.299], [0.157, 7.358, 17.425], [8.64, 4.274, 14.75], [2.261, 7.828, 22.81], [7.494, 2.541, 24.774], [4.009, 7.79, 24.767], [9.253, 5.307, 23.019], [4.081, 10.286, 18.631], [4.002, 1.17, 23.294], [9.2, 7.421, 20.615], [0.559, 6.434, 21.199], [0.19, 8.979, 20.669], [1.651, 0.905, 16.292], [0.51, 7.788, 24.766], [3.655, 0.717, 21.145], [2.254, 5.301, 23.009], [9.253, 9.086, 24.399], [3.038, 1.622, 18.732], [7.349, 2.568, 18.146], [0.503, 10.228, 24.825], [5.645, 5.198, 20.705], [1.992, 9.548, 21.195], [1.332, 3.7, 16.969], [2.25, 0.053, 23.006], [0.501, 1.169, 23.299], [2.251, 3.833, 24.402], [0.346, 9.28, 18.009], [5.755, 7.832, 22.81], [8.882, 3.814, 19.691], [6.535, 3.398, 20.372], [4.048, 8.594, 17.422], [9.085, 5.363, 15.728], [10.417, 1.692, 18.472], [4.904, 1.252, 15.343], [5.201, 4.992, 17.344], [10.432, 9.348, 15.211], [4.786, 0.04, 14.301], [8.592, 10.409, 17.934], [2.736, 2.416, 16.82], [8.179, 1.48, 20.329], [10.436, 6.063, 15.748], [8.981, 4.532, 17.083], [3.842, 9.312, 13.965], [7.74, 2.801, 19.64], [8.1, 6.531, 15.69], [6.226, 4.788, 16.232], [4.375, 8.073, 14.582], [4.232, 3.879, 17.513], [5.785, 5.52, 18.657], [2.432, 9.6, 14.456], [9.158, 1.681, 15.816], [3.362, 7.257, 17.421], [6.322, 1.764, 15.231], [6.212, 7.151, 15.298], [3.87, 2.307, 15.004]]}, "structure_after_r2SCAN": {"cell_angstrom": [10.5, 10.5, 30.0], "elements": "O O O O O O Si O O O O Si O Si O O O O O O Si Si O O O Si O O Si Si O O Si O O O Si Si O O O Si O Si O Si O O O O O Si Si Si O O Si Si O Si O Si O Si O O O Si O O O Si O O O Hf O O O Hf Hf Hf O O O Hf Hf O O O O O O O O O O O Hf O O Hf O Hf O Hf O O Hf Hf O O Hf O O Hf Hf Hf O O O O O Hf Hf Hf O O O O O O Hf O O O Hf Hf O O Hf Hf O O O O O P O P P O O O Zr O O O P P O O O O O O O P O Zr O", "tags": "100011010110110101000100011010111101001101001011100110001101101100100010121122221211212212122221111112212112212121122112222121111212211211122212111111111111111111111111111", "positions_angstrom": [[0.158, 5.381, 12.46], [0.661, 9.747, 8.144], [6.392, 0.08, 5.88], [7.056, 6.276, 7.769], [9.0, 1.032, 11.682], [6.549, 4.418, 9.574], [3.548, 4.322, 8.391], [0.505, 0.209, 12.987], [1.014, 5.761, 5.521], [0.272, 7.12, 10.558], [3.59, 9.454, 12.304], [2.032, 4.522, 5.82], [3.674, 6.931, 11.562], [6.418, 9.297, 9.903], [0.21, 8.219, 6.026], [8.531, 2.055, 9.405], [8.786, 9.761, 6.869], [3.608, 5.418, 9.547], [6.623, 9.384, 8.294], [3.448, 2.837, 9.038], [7.683, 5.137, 8.7], [3.598, 8.447, 10.996], [4.848, 4.446, 7.422], [6.923, 8.059, 5.944], [3.56, 4.6, 5.168], [10.343, 5.993, 9.472], [4.965, 4.522, 11.669], [0.083, 6.417, 7.933], [1.644, 10.041, 9.413], [8.781, 2.547, 7.894], [7.23, 8.109, 10.665], [2.46, 4.512, 11.772], [0.752, 9.396, 13.9], [2.232, 8.737, 10.189], [0.452, 0.403, 5.766], [0.527, 2.712, 11.883], [10.4, 6.648, 6.323], [6.131, 1.59, 6.447], [8.975, 7.431, 12.482], [6.511, 7.617, 13.215], [1.228, 3.154, 5.371], [0.887, 4.25, 11.533], [7.602, 1.926, 7.006], [0.953, 1.858, 6.332], [0.542, 4.593, 9.958], [5.069, 4.354, 5.815], [8.753, 5.826, 9.68], [4.867, 8.904, 10.14], [7.035, 2.8, 11.495], [2.431, 1.623, 6.942], [10.278, 2.245, 7.386], [0.111, 1.139, 11.736], [7.787, 1.542, 10.757], [3.51, 1.493, 8.134], [5.62, 2.829, 5.495], [5.017, 1.381, 7.6], [7.458, 7.184, 12.008], [6.493, 4.308, 11.196], [8.871, 6.285, 5.836], [3.678, 5.351, 11.165], [0.831, 0.524, 10.41], [7.275, 6.494, 6.178], [7.279, 5.57, 11.806], [-0.027, 6.979, 12.166], [2.263, 4.556, 7.432], [8.531, 4.134, 7.762], [6.787, 0.285, 10.487], [10.399, 9.663, 6.699], [6.222, 5.468, 5.423], [3.064, 0.186, 8.943], [0.886, 8.034, 13.002], [7.186, 9.444, 6.758], [0.545, 1.148, 20.724], [3.658, 10.481, 24.515], [8.548, 7.648, 18.281], [9.387, 0.394, 19.51], [8.895, 2.835, 22.514], [7.155, 8.041, 24.47], [7.161, 10.484, 24.518], [5.406, 4.082, 24.098], [2.299, 2.611, 20.281], [7.157, 1.424, 22.992], [4.296, 0.985, 16.526], [5.538, 10.186, 18.926], [3.656, 2.788, 24.465], [10.048, 0.557, 16.474], [3.661, 6.669, 22.992], [8.908, 0.305, 22.704], [1.769, 7.561, 16.368], [3.655, 5.232, 24.523], [7.938, 9.418, 20.032], [1.901, 2.828, 22.512], [0.161, 5.228, 24.527], [8.903, 8.082, 22.512], [5.41, 0.306, 22.7], [3.451, 4.242, 20.252], [6.356, 8.674, 16.334], [7.089, 6.556, 20.798], [1.867, 5.873, 19.988], [0.314, 6.164, 18.327], [2.895, 6.746, 18.446], [5.41, 9.334, 24.09], [5.404, 2.832, 22.509], [-0.255, 4.059, 18.169], [7.156, 5.233, 24.527], [7.519, 3.109, 15.848], [4.14, 6.545, 16.38], [0.151, 2.786, 24.468], [8.905, 4.083, 24.102], [7.072, 9.234, 18.142], [5.409, 5.553, 22.708], [0.931, 4.066, 19.798], [7.158, 6.672, 22.997], [2.593, 9.269, 19.387], [3.675, 6.594, 20.898], [1.912, 9.33, 24.09], [0.162, 6.666, 22.995], [-0.219, 7.645, 17.04], [8.302, 4.543, 14.443], [1.917, 8.078, 22.505], [7.15, 2.79, 24.47], [3.665, 8.039, 24.463], [8.909, 5.556, 22.715], [3.757, 10.536, 18.446], [3.658, 1.42, 22.99], [8.873, 7.647, 20.324], [0.225, 6.682, 20.89], [-0.156, 9.222, 20.426], [1.326, 1.128, 15.972], [0.166, 8.037, 24.462], [3.317, 0.949, 20.814], [1.909, 5.55, 22.705], [8.909, 9.335, 24.095], [2.688, 1.862, 18.432], [7.06, 2.803, 17.816], [0.159, 10.477, 24.521], [5.305, 5.424, 20.432], [1.643, 9.766, 20.92], [1.072, 3.907, 16.717], [1.906, 0.302, 22.701], [0.157, 1.418, 22.995], [1.907, 4.082, 24.098], [0.014, 9.509, 17.789], [5.41, 8.081, 22.505], [8.566, 4.057, 19.373], [6.202, 3.632, 20.029], [3.732, 8.854, 17.178], [8.901, 5.552, 15.431], [10.11, 1.904, 18.176], [4.634, 1.432, 15.108], [4.892, 5.25, 17.058], [10.263, 9.311, 15.162], [4.629, 0.147, 14.153], [8.26, 10.644, 17.674], [2.448, 2.613, 16.51], [7.845, 1.736, 20.023], [10.291, 6.133, 15.374], [8.765, 4.678, 16.754], [3.69, 9.419, 13.84], [7.422, 3.051, 19.316], [8.031, 6.813, 15.586], [5.973, 5.121, 15.971], [4.256, 8.162, 14.368], [3.989, 4.076, 17.135], [5.449, 5.754, 18.384], [2.312, 9.683, 14.422], [8.848, 1.836, 15.487], [3.043, 7.516, 17.156], [6.026, 2.004, 14.979], [6.052, 7.266, 15.128], [3.563, 2.406, 14.672]]}, "run_times": ["melt and quench of 2 cells with the learned potential PET-MAD, 64 runs (171 atoms): 2,041 to 5,690 s each on 4 vCPUs (AMD EPYC, Intel Xeon).", "r²SCAN relaxation, 128 runs (171 atoms): 149 to 889 s each on 16 vCPUs (AMD EPYC, Intel Xeon).", "HSE06 single point, 4 runs (171 atoms): 454 to 640 s each on 16 vCPUs (AMD EPYC, Intel Xeon)."]}